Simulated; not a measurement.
{"formula": "Sr2ZnP2", "space_group": "Cmc2_1", "property": "point defect", "of": {"defect": "interstitial Sr"}, "method": {"name": "r²SCAN+rVV10 supercell at one k-point, searched from several starting structures in PBEsol, corrected for its size, and set against HSE06's band edges", "program": "VASP 6.6.1, with our DFT code for the band edges and the permittivity, and pydefect 0.10.1 for the correction"}, "notes": ["Charges from +2 to 0 were calculated, in a supercell of 50 atoms whose images lie 11.1 Å apart. There, at one mean-value k-point, away from Γ, VASP relaxed seven defect structures with PBEsol, and then, with r²SCAN+rVV10, the best at each charge that the defect held. A relaxation stops, often at its first step in the second functional, once it is predicted to gain under 4 meV more in the first or 8 meV in the second, and that gain is counted. One that runs out of steps may have up to 50 meV left. The size correction (after Kumagai and Oba) uses a static permittivity of 14.3 to 18.2 by axis.", "The remaining notes are on the crystal's structure and ground state.", "The gap in r²SCAN+rVV10 is typically 20 to 30% too narrow, by our tests."], "caution": "Some of these results are doubtful; see the notes after them.", "values": {"host_band_gap_eV": 1.54, "stable_charges": [2, 1, 0], "further_charges_may_be_stable": true, "transition_levels": [{"charges": "+2/+1", "above_valence_band_eV": 1.16, "below_conduction_band_eV": 0.39}, {"charges": "+1/0", "above_valence_band_eV": 1.25, "below_conduction_band_eV": 0.29}], "formation_energy_with_fermi_level_at_valence_band_top_eV": {"+2": 0.65, "+1": 1.81, "0": 3.06}, "formation_energy_with_fermi_level_in_mid_gap_eV": 2.19, "growth_for_these_energies": {"favours_the_defect": "most", "chemical_potentials_from_elements_at_0_K_eV": {"Sr": -0.92}, "in_equilibrium_with": ["solid Sr₄Zn₅₁ from the Materials Project", "solid Sr₃P₂ from the Materials Project"]}, "opposite_growth": {"chemical_potentials_from_elements_at_0_K_eV": {"Sr": -1.94}, "in_equilibrium_with": ["solid Sr₃Zn₂P₄ from Alexandria"], "adds_to_formation_energy_eV": 1.02}, "unpaired_electrons": {"+2": 0, "+1": 1, "0": 0}, "capture_of_a_carrier": {"charge_before": 1, "captures": "hole", "zero_phonon_line_eV": 1.16, "relaxation_energy_eV": 0.42, "mean_phonon_energy_meV": 20, "huang_rhys_factor": 20.9, "classical_barrier_to_nonradiative_capture_eV": 0.32, "emission_peak_if_radiative_eV": 0.73, "emission_width_at_300_K_eV": 0.36}}, "structure": {"cell": {"a": 4.197, "b": 16.093, "c": 7.395}, "sites": [["Sr", "4a", 0, 0.0348, 0], ["Sr", "4a", 0, 0.2064, 0.3281], ["Zn", "4a", 0, 0.4054, 0.1412], ["P", "4a", 0, 0.165, 0.7215], ["P", "4a", 0, 0.4385, 0.7982]], "relaxed_in": "r²SCAN+rVV10", "starting_structure": "a calculated one from the Alexandria database"}, "ground_state": {"method": "r²SCAN+rVV10", "program": "our DFT code", "energy_above_hull_meV_per_atom": 0, "magnetic_order": "none"}, "notes_on_the_results": {"notes": ["Aligned by the mean electrostatic potential, HSE06's valence-band top lies 0.28 eV below r²SCAN+rVV10's, and its conduction-band bottom 0.13 eV above r²SCAN+rVV10's, whose gap is 1.13 eV with the supercell's settings. Unless it is said below, a deep level stays put while those edges move, so its depth changes by that edge's shift.", "At a charge of +2, it has 4 P at 2.85 to 2.94 Å, 3 Sr at 3.10 to 3.34 Å and 1 Zn at 3.13 Å, and one Sr atom has moved 1.0 Å away from it. At a charge of +1, with one unpaired electron and 34% of the atoms' spin on one Zn and one Sr, it has 4 P at 2.90 to 3.01 Å, 4 Sr at 3.08 to 3.51 Å and 2 Zn at 3.25 to 3.40 Å, and one Sr atom has moved 1.2 Å away from it. At a charge of 0, it has 4 P at 2.90 to 3.02 Å, 4 Sr at 3.05 to 3.50 Å and 2 Zn at 3.11 to 3.29 Å, and one Sr atom has moved 1.2 Å away from it.", "From its element at 0 K, whatever else that would form, it costs 0.92 eV less.", "At a charge of +1 the defect can capture a hole from the valence-band top, which frees 1.16 eV. The atoms then move, by 8.4 amu^½ Å in mass-weighted distance, and give 0.42 eV to phonons, so the emission peaks at 0.73 eV. Of that relaxation, 0.10 eV is the correction for the cell's size, mostly for the ions' polarisation beyond it. The motion and its forces are only those within the cell. By the forces that set off that motion, the phonons' mean energy is 20 meV, and so the Huang–Rhys factor is 21. That makes the band 0.22 eV wide at half its height in the cold, and 0.36 eV at 300 K. The two states' parabolas cross 0.32 eV up, which is the classical barrier to capture without light. Any error in HSE06's gap passes into these energies. Stiff modes rule the phonons' mean energy, so the Huang–Rhys factor is a lower bound. In our tests in GaN, this method's emission peaks were 0.15 to 0.9 eV too low.", "No run was made at a negative charge, since the search stops where PBEsol shows no level of the defect's own for more electrons, so such a state isn't ruled out.", "The charge +1 is stable by only 0.05 eV, which is within this method's error, so it may not be stable at all. Only its likeliest places were calculated, so a lower one may have been missed. Only the nearest neighbours are listed, so longer bonds may be left out."], "on_the_method": {"known_error": "This sort of defect wasn't checked systematically, but donors' levels deeper than 0.1 eV were 0.4 eV from measured ones on average, and anion vacancies' 0.6 eV; formation energies were 0.5 eV off for Schottky and Frenkel pairs, nearly all in halides, and a like calculation of neutral oxygen vacancies was 0.8 eV off."}}, "run_times": {"this_property": ["Our DFT code, r²SCAN single point, 2 runs (10 atoms): 15 s (160 k-points) and 18 s (48 k-points) on 4 vCPUs (AMD EPYC).", "Our DFT code, r²SCAN single point with band energies, 2 runs (10 atoms, 48 k-points): 11 s (bands at 8 k-points) and 24 s (bands at 66 k-points) on 4 vCPUs (AMD EPYC).", "Our DFT code, HSE06 single point (10 atoms, 80 k-points): 48 s on 16 vCPUs (AMD EPYC).", "Our DFT code, r²SCAN single point with band energies (10 atoms, 80 k-points, bands at 4 k-points): 19 s on 4 vCPUs (Intel Xeon).", "Our DFT code, r²SCAN DFPT Γ-point phonons, permittivity and Born charges with their ground state (10 atoms, 120 k-points, 540-point k-mesh for the density and further k-points of its own for the field's response): 68 s on 16 vCPUs (AMD EPYC).", "pydefect, finite-size charge corrections, 9 runs: 2 to 3 s each on 4 vCPUs, summing to 21 s.", "Its runs, timed or not, include those on the perfect crystal, and any on an element, but not those behind its hull of competing phases."]}}